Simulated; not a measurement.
{"material": "amorphous SiO₂/largely crystalline HfO₂ with an oxide layer of 50% La and 50% Pr", "family": "dipole layers between amorphous silica and largely crystalline hafnia", "design": {"dopant": "Pr", "codopant": "La", "share": 50}, "added_cations_1e14_per_cm2": {"La": 3.63, "Pr": 3.63}, "method": "Learned potentials made this structure. NEP89 quenched the two films, and PET-MAD relaxed them, and then, with every mass set to 25 u, melted the middle of the stack at 5000 K, held it at 3200 K for 4.5 ps, cooled it to 1400 K in 9 ps and then to 100 K, and relaxed it. r²SCAN in our DFT code at 500 eV (PAW, Γ point, dipole correction) then relaxed it for up to 12 steps, towards 0.12 eV/Å. Atoms tagged 0 stayed where the potentials put them, and those tagged 2 moved as one body. The undoped stacks' and crystalline oxides' values were calculated beforehand in our DFT code, with the same PAW files. A threshold shift is the vacuum step of a blank, which is the same stack with a layer of HfO₂, less this stack's. The learned potential is poor for open 4f shells, so it melted La in place of Pr, and only the DFT relaxation tells the two apart. There Pr is trivalent, with its 4f electrons held in the core, so their levels are left out of the gap.", "check_against_measurements": "This method missed its check: for six elements, differences between mean shifts were 0.32 V off, where 0.25 was allowed and predicting no change gives 0.44. That supports a large change's direction, and not its size. The other quantities are unchecked. No measured shift was compared for Pr.", "limits": "There is no silicon channel, gate metal or fixed charge, and the layer was put at the interface by hand. The potentials have no explicit long-range electrostatics. PET-MAD's energies favour large dipoles more than r²SCAN's do, so it probably exaggerates differences between layers. The slab's free faces can set its gap. The melt's height is fixed by an assumed volume for each oxide, which the added thickness mostly repeats.", "note": "This is one small glass. Its step scatters from glass to glass by 0.6 to 1.2 V, depending on the layer, so only the mean of many is a prediction. A state's shares are as our DFT code divides it among the atoms, and another division would give other shares.", "caution": "Some of these results are doubtful; see the notes after them.", "zero_of_the_shifts": "The blank only adds HfO₂ to HfO₂, which should shift nothing, yet its vacuum step lies 0.26 ± 0.05 V from that of the stack with no layer, for an unknown cause. So the zero of these shifts is unsure by about that much, and those from the blank were mostly more negative than the measured ones.", "threshold_shift_of_all_cells_V": {"mean": -0.665, "standard_error": 0.074, "cells": 126, "mean_from_the_stack_with_no_layer": -0.4}, "r2SCAN": {"vacuum_step_hafnia_less_silica_eV": -0.405, "slab_gap_eV": 4.102, "highest_filled_state_shares": {"Si": 0.0, "O": 0.95, "Hf": 0.05, "Pr": 0.0, "La": 0.0}, "lowest_empty_state_shares": {"Si": 0.01, "O": 0.27, "Hf": 0.03, "Pr": 0.26, "La": 0.42}, "threshold_shift_V": -1.57, "largest_force_left_eV_per_angstrom": 0.084, "dopants": {"La": {"effective_coordination_number": 5.01, "oxygen_bond_angstrom": 2.398, "share_of_its_oxygens_on_Si": 0.33, "share_of_its_oxygens_on_Hf": 0.56}, "Pr": {"effective_coordination_number": 5.58, "oxygen_bond_angstrom": 2.434, "share_of_its_oxygens_on_Si": 0.39, "share_of_its_oxygens_on_Hf": 0.5}}, "Si_O_Si_bridges": 44, "oxygens_on_one_Si": 8, "O_O_bonds": 0}, "structure_from_the_learned_potentials": {"cell_angstrom": [10.5, 10.5, 30.0], "elements": "Si Si O O O Si O Si Si O O Si O O Si O O O O O O Si O O Si Si Si Si O O O Si O O O O Si O Si O O O O O Si O O O Si O O Si O Si O O Si O O O Si O Si O O O O O Si O Si O O O O Hf O Hf O Hf O O Hf O Hf Hf O O Hf O O O Hf O Hf O Hf O O O Hf O Hf O Hf Hf O Hf O O O O O O O O O O O O Hf O O O O Hf Hf O O Hf O O O Hf Hf Hf O Hf O O Hf O O O Pr O Pr O O O Pr La La La O O O Pr O La O O O O", "tags": "01101100010001111011011010111101100111011111110010010011101000001100010021211111222212222112121221111122111221211121212122121212122221222111221111111111111111111111", "positions_angstrom": [[5.265, 9.789, 6.549], [7.561, 5.756, 9.596], [3.607, 4.69, 18.766], [4.364, 3.748, 6.954], [8.606, 5.213, 10.707], [3.506, 6.165, 14.366], [2.082, 4.79, 7.604], [4.171, 7.804, 8.562], [0.012, 1.104, 7.276], [5.088, 7.492, 12.43], [4.382, 6.175, 8.282], [0.307, 8.926, 6.284], [2.952, 1.602, 7.759], [3.036, 0.705, 15.727], [0.156, 7.802, 11.088], [7.299, 2.95, 13.938], [7.557, 7.84, 12.833], [5.263, 8.869, 7.926], [10.469, 3.769, 11.803], [10.333, 8.28, 12.64], [6.665, 4.502, 9.074], [4.681, 8.791, 11.562], [1.802, 2.932, 9.488], [0.81, 10.486, 6.388], [7.177, 9.473, 12.906], [8.231, 9.89, 6.521], [10.105, 9.906, 13.044], [6.524, 6.765, 12.179], [3.166, 4.852, 15.279], [0.863, 0.138, 12.283], [0.596, 0.721, 8.774], [6.444, 3.629, 12.808], [0.393, 2.552, 14.249], [3.448, 6.298, 5.913], [4.139, 8.991, 5.623], [9.404, 8.17, 10.116], [2.063, 9.989, 11.388], [6.607, 3.063, 11.281], [2.056, 1.378, 9.092], [2.345, 3.38, 12.629], [1.439, 8.687, 10.651], [4.841, 6.776, 15.094], [6.636, 6.711, 10.543], [4.848, 3.383, 13.203], [10.172, 4.861, 10.659], [3.381, 9.525, 12.248], [1.498, 8.148, 5.493], [10.365, 4.466, 9.081], [0.845, 3.736, 13.22], [6.758, 9.815, 5.862], [2.825, 8.132, 7.704], [5.712, 3.512, 9.991], [8.307, 6.558, 8.374], [2.994, 7.885, 6.096], [4.188, 8.253, 10.111], [2.679, 0.539, 10.312], [3.716, 4.139, 12.262], [8.932, 0.849, 6.913], [10.223, 9.95, 14.649], [9.318, 9.075, 5.595], [3.603, 5.219, 7.174], [0.397, 2.699, 7.165], [4.455, 2.186, 7.56], [5.073, 0.924, 6.723], [4.344, 4.115, 10.739], [0.503, 6.231, 10.994], [5.297, 2.321, 8.959], [10.45, 8.149, 7.703], [1.056, 3.74, 8.274], [3.538, 5.637, 12.817], [9.045, 8.014, 8.532], [8.076, 9.159, 7.954], [2.146, 5.592, 24.447], [2.129, 6.987, 20.474], [9.142, 5.592, 24.444], [9.189, 8.455, 19.047], [3.857, 9.788, 18.856], [3.884, 5.912, 20.366], [9.127, 7.007, 20.553], [7.413, 0.663, 20.388], [9.135, 2.782, 24.503], [2.141, 0.341, 24.453], [0.393, 1.633, 24.081], [0.397, 0.38, 22.497], [9.193, 3.13, 18.94], [9.148, 9.471, 22.984], [9.147, 0.343, 24.455], [0.392, 3.106, 22.695], [3.894, 6.881, 24.079], [5.694, 1.762, 20.595], [5.628, 7.015, 20.564], [5.644, 8.031, 24.506], [7.422, 5.869, 20.354], [5.639, 0.341, 24.44], [2.112, 8.516, 19.064], [7.402, 0.374, 22.497], [2.145, 4.219, 22.976], [9.174, 4.461, 20.786], [2.12, 4.454, 20.848], [0.4, 9.758, 18.845], [5.753, 3.239, 19.003], [5.636, 9.739, 20.812], [9.139, 4.217, 22.977], [7.38, 5.628, 22.497], [0.345, 5.827, 20.36], [3.958, 0.66, 20.371], [0.516, 1.913, 18.791], [5.637, 4.221, 22.98], [2.146, 2.784, 24.504], [7.337, 7.242, 18.742], [2.144, 8.034, 24.505], [9.03, 8.762, 16.958], [2.206, 1.71, 20.641], [2.117, 3.184, 17.038], [7.398, 8.352, 22.694], [9.164, 1.757, 20.48], [5.639, 5.589, 24.458], [9.17, 9.717, 20.796], [3.882, 0.372, 22.492], [0.351, 7.163, 18.702], [5.645, 9.463, 22.976], [5.636, 2.782, 24.504], [3.921, 7.236, 18.654], [3.895, 8.348, 22.686], [9.325, 2.612, 16.923], [3.889, 1.632, 24.073], [2.18, 3.133, 19.182], [3.891, 3.096, 22.678], [5.629, 4.484, 20.678], [7.393, 6.881, 24.081], [0.397, 8.352, 22.684], [0.398, 5.629, 22.492], [7.386, 3.102, 22.685], [0.421, 0.576, 20.392], [0.397, 6.885, 24.075], [2.146, 9.47, 22.978], [3.898, 5.625, 22.495], [5.592, 8.519, 19.12], [2.116, 9.709, 20.823], [1.997, 8.28, 17.0], [7.39, 1.635, 24.075], [9.149, 8.031, 24.507], [3.994, 2.107, 18.78], [7.553, 4.58, 18.77], [7.511, 10.292, 16.529], [7.401, 9.802, 18.884], [3.799, 9.013, 15.732], [6.021, 9.729, 11.727], [8.632, 6.107, 15.745], [2.346, 7.268, 14.636], [0.862, 1.286, 16.346], [4.089, 2.776, 15.768], [6.582, 6.207, 16.702], [9.023, 3.915, 15.1], [6.643, 5.284, 12.83], [0.467, 4.507, 18.782], [7.358, 1.988, 18.71], [10.385, 7.594, 15.272], [0.427, 5.082, 14.047], [2.181, 5.702, 17.188], [6.66, 9.847, 14.378], [5.818, 8.734, 17.012], [8.592, 10.248, 12.543], [5.685, 3.841, 17.018]]}, "structure_after_r2SCAN": {"cell_angstrom": [10.5, 10.5, 30.0], "elements": "Si Si O O O Si O Si Si O O Si O O Si O O O O O O Si O O Si Si Si Si O O O Si O O O O Si O Si O O O O O Si O O O Si O O Si O Si O O Si O O O Si O Si O O O O O Si O Si O O O O Hf O Hf O Hf O O Hf O Hf Hf O O Hf O O O Hf O Hf O Hf O O O Hf O Hf O Hf Hf O Hf O O O O O O O O O O O O Hf O O O O Hf Hf O O Hf O O O Hf Hf Hf O Hf O O Hf O O O Pr O Pr O O O Pr La La La O O O Pr O La O O O O", "tags": "01101100010001111011011010111101100111011111110010010011101000001100010021211111222212222112121221111122111221211121212122121212122221222111221111111111111111111111", "positions_angstrom": [[5.265, 9.789, 6.549], [7.564, 5.755, 9.593], [3.618, 4.217, 18.401], [4.364, 3.748, 6.954], [8.611, 5.217, 10.707], [3.517, 5.979, 14.117], [2.082, 4.79, 7.604], [4.171, 7.804, 8.562], [0.012, 1.104, 7.276], [5.049, 7.485, 12.376], [4.382, 6.175, 8.282], [0.307, 8.926, 6.284], [2.952, 1.602, 7.759], [3.078, 0.338, 15.411], [0.198, 7.748, 11.031], [7.324, 2.935, 13.816], [7.514, 7.836, 12.822], [5.263, 8.869, 7.926], [10.469, 3.708, 11.759], [10.332, 8.192, 12.575], [6.665, 4.502, 9.074], [4.667, 8.798, 11.531], [1.802, 2.929, 9.483], [0.81, 10.486, 6.388], [7.161, 9.481, 12.824], [8.231, 9.89, 6.521], [10.072, 9.814, 12.953], [6.49, 6.77, 12.138], [3.244, 4.602, 14.963], [0.831, 0.058, 12.217], [0.596, 0.721, 8.774], [6.46, 3.623, 12.71], [0.449, 2.275, 14.042], [3.448, 6.298, 5.913], [4.139, 8.991, 5.623], [9.429, 8.151, 10.101], [2.067, 9.95, 11.351], [6.664, 3.038, 11.203], [2.056, 1.378, 9.092], [2.38, 3.194, 12.458], [1.476, 8.636, 10.602], [4.873, 6.547, 14.813], [6.638, 6.736, 10.504], [4.868, 3.304, 13.032], [10.17, 4.832, 10.656], [3.38, 9.527, 12.225], [1.498, 8.148, 5.493], [10.365, 4.466, 9.081], [0.911, 3.533, 13.123], [6.758, 9.815, 5.862], [2.825, 8.132, 7.704], [5.742, 3.494, 9.952], [8.307, 6.558, 8.374], [2.994, 7.885, 6.096], [4.157, 8.265, 10.09], [2.678, 0.521, 10.292], [3.71, 4.018, 12.096], [8.932, 0.849, 6.913], [10.142, 9.802, 14.555], [9.318, 9.075, 5.595], [3.603, 5.219, 7.174], [0.397, 2.699, 7.165], [4.455, 2.186, 7.56], [5.073, 0.924, 6.723], [4.338, 4.051, 10.593], [0.537, 6.18, 10.968], [5.297, 2.321, 8.959], [10.45, 8.149, 7.703], [1.056, 3.74, 8.274], [3.505, 5.534, 12.545], [9.045, 8.014, 8.532], [8.076, 9.159, 7.954], [2.171, 5.078, 24.062], [2.15, 6.482, 20.11], [9.167, 5.078, 24.059], [9.212, 7.976, 18.715], [3.867, 9.319, 18.428], [3.911, 5.434, 19.986], [9.145, 6.493, 20.197], [7.398, 0.179, 20.05], [9.16, 2.268, 24.118], [2.166, -0.173, 24.068], [0.418, 1.119, 23.696], [0.422, -0.134, 22.113], [9.197, 2.613, 18.606], [9.174, 8.956, 22.599], [9.172, -0.171, 24.07], [0.417, 2.592, 22.31], [3.919, 6.367, 23.694], [5.69, 1.284, 20.232], [5.656, 6.519, 20.182], [5.668, 7.517, 24.122], [7.445, 5.359, 19.973], [5.664, -0.173, 24.055], [2.121, 8.037, 18.727], [7.427, -0.14, 22.112], [2.17, 3.705, 22.591], [9.202, 3.943, 20.414], [2.119, 3.952, 20.462], [0.426, 9.296, 18.516], [5.758, 2.76, 18.612], [5.631, 9.253, 20.432], [9.164, 3.703, 22.593], [7.405, 5.114, 22.112], [0.356, 5.326, 19.988], [3.969, 0.172, 19.982], [0.546, 1.446, 18.442], [5.662, 3.707, 22.595], [2.171, 2.269, 24.119], [7.37, 6.746, 18.38], [2.169, 7.52, 24.12], [9.113, 8.411, 16.684], [2.238, 1.226, 20.27], [2.109, 2.791, 16.661], [7.423, 7.838, 22.31], [9.16, 1.255, 20.107], [5.664, 5.075, 24.073], [9.214, 9.221, 20.448], [3.907, -0.142, 22.107], [0.377, 6.68, 18.352], [5.67, 8.949, 22.591], [5.662, 2.268, 24.119], [3.93, 6.781, 18.266], [3.92, 7.834, 22.302], [9.244, 1.919, 16.605], [3.914, 1.118, 23.688], [2.213, 2.661, 18.816], [3.916, 2.582, 22.294], [5.652, 3.993, 20.288], [7.418, 6.367, 23.696], [0.422, 7.838, 22.3], [0.423, 5.115, 22.107], [7.412, 2.588, 22.3], [0.447, 0.097, 20.036], [0.422, 6.371, 23.69], [2.171, 8.955, 22.593], [3.923, 5.111, 22.11], [5.633, 8.038, 18.754], [2.164, 9.225, 20.448], [1.896, 7.948, 16.682], [7.414, 1.121, 23.69], [9.174, 7.517, 24.122], [4.003, 1.625, 18.383], [7.6, 4.044, 18.406], [7.661, 10.098, 16.371], [7.442, 9.294, 18.602], [3.844, 8.684, 15.646], [6.018, 9.715, 11.636], [8.73, 5.767, 15.509], [2.381, 7.088, 14.37], [0.899, 0.828, 16.076], [4.084, 2.402, 15.398], [6.611, 5.861, 16.293], [9.131, 3.562, 15.01], [6.603, 5.272, 12.741], [0.432, 4.018, 18.386], [7.322, 1.436, 18.309], [10.469, 7.351, 15.066], [0.568, 4.829, 14.056], [2.121, 5.235, 16.841], [6.639, 9.948, 14.258], [5.916, 8.339, 16.711], [8.591, 10.2, 12.415], [5.691, 3.4, 16.67]]}, "notes_on_the_results": {"known_limit": "Where our DFT code holds a lanthanide's 4f shell in the core, it uses pslibrary's PAW files with an added f projector. That projector was set by agreement with VASP, so a repeat in VASP isn't wholly independent. "}, "run_times": ["melt and quench of 2 cells with the learned potential PET-MAD, 64 runs (164 atoms): 2,612 to 6,873 s each on 4 vCPUs (AMD EPYC, Intel Xeon).", "r²SCAN relaxation in our DFT code, 126 runs (164 atoms): 172 to 1,145 s each on 16 vCPUs (AMD EPYC, Intel Xeon).", "HSE06 single point in our DFT code, 4 runs (164 atoms): 485 to 807 s each on 16 vCPUs (AMD EPYC, Intel Xeon)."]}